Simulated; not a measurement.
{"material": "amorphous Sn₄₂In₃₇Zn₂₁ oxide", "nominal_atomic_percent": {"In": 14.2, "O": 61.61, "Sn": 16.12, "Zn": 8.06}, "how_its_cells_were_made": "The learned potential PET-MAD-S 1.6 cooled 6 melts of about 99 atoms (starting temperature 3400 to 3700 K) at 75 to 230 K/ps, with its pressure corrected to DFT's, to 45% of their starting temperature, and then to 300 K in a few ps. VASP, in r²SCAN+rVV10 without spin, then relaxed each glass's atoms and volume at 0 K. Springs kept the hot anions from pairing. So fast a quench leaves more disorder than a real glass has, and the composition may really crystallise or unmix.", "cells": 6, "density": {"method": "The volume that VASP's r²SCAN+rVV10 gave after the learned potential's quench.", "known_error": "It was 4% from the measured density (root mean square) in 45 oxide glasses and dense films.", "g_per_cm3": 6.57}, "thermal_conductivity": {"method": "Calculated by the harmonic theory of Allen and Feldman, in r²SCAN+rVV10 without spin, by our plane-wave PAW DFT code. That relaxed each cell's atoms again at its volume, to 0.003 eV/Å, and found its force constants by perturbation theory, at 500 eV and Γ. They were interpolated to 4×4×4 wavevectors, with the long-ranged forces of the Born charges. A mode's diffusivity sums its couplings to the others by the heat flux, and we gave that sum's delta function a Gaussian's standard deviation of 1 to 1.1 meV, which is four spacings of the lower half of the modes. The modes have Bose–Einstein statistics, and the structure is frozen at every temperature. Anharmonicity, the long free paths of sound waves, any electrons' heat and a film's interfaces are left out.", "known_error": "It usually reads low, and it failed its check on films. For about 55 bulk oxide glasses at room temperature, it gave a median 0.8 of the measured value, and 0.65 to 1.1 for eight in ten. About a quarter of those were measured as diffusivities, which we multiplied by our own heat capacities. For 19 oxide and nitride films the median was 0.8 too, but that range was 0.5 to 1.6, and it predicted the changes between one laboratory's films no better than assuming none. In–Zn and In–Ga–Zn oxides read 0.45 to 0.75, and no oxide of Hf or Zr could be checked. Other temperatures are nearly unchecked, and the cold values can be much lower still, as Si₃N₄'s was at 100 K.", "numerical_tests": "In tests on three to fourteen oxide cells each, other k-points, a higher cutoff or HSE06 moved the value at 300 K by under 2%. Twice the atoms moved Al₂O₃'s by 2%, and SiO₂'s by −1 ± 8%. VASP's force constants, with our own sum, agreed within 3% in two cells.", "cautions": ["Some of these results are doubtful; see the notes after them."], "at_300_k_w_per_m_k": 0.791, "its_standard_error_over_the_cells": 0.01, "by_cell_at_300_k_w_per_m_k": {"1": 0.821, "2": 0.821, "3": 0.765, "4": 0.81, "5": 0.766, "6": 0.766}, "thermal_diffusivity_at_300_k_mm2_per_s": 0.314, "by_temperature_w_per_m_k": {"100 K": 0.449, "150 K": 0.586, "200 K": 0.681, "250 K": 0.746, "300 K": 0.791, "400 K": 0.846, "500 K": 0.876, "600 K": 0.894}, "notes_on_the_results": {"cautions": ["In cells 2 and 5, the Bragg reflections are near or over our limit for a glass, so there may be some crystalline order.", "In cell 6, some interpolated modes away from Γ are imaginary, and are left out."]}}, "minimum_thermal_conductivity": {"method": "Cahill and Pohl's formula, for comparison, with the speeds of sound from Voigt's averages of VASP's r²SCAN+rVV10 elastic constants. For those a learned potential proposed how the ions follow a strain.", "known_error": "For about 75 oxides and nitrides, the value at 300 K was a median 1.0 times the measured one, and 0.7 to 1.6 for eight in ten. Such cells' Young's moduli average about a fifth under the measured ones, so the speeds are probably a tenth low.", "longitudinal_and_transverse_speeds_km_per_s": [5.13, 2.54], "at_300_k_w_per_m_k": 0.93, "at_high_temperature_w_per_m_k": 1.0}, "thermodynamics": {"method": "Our harmonic sums over the same r²SCAN+rVV10 modes of our DFT code, at constant volume.", "known_error": "They weren't checked against measurements. They leave out anharmonicity, expansion, the glass transition and the configurational entropy.", "heat_capacity_j_per_g_k": {"100 K": 0.17, "150 K": 0.248, "200 K": 0.307, "250 K": 0.351, "300 K": 0.383, "400 K": 0.423, "500 K": 0.445, "600 K": 0.459}, "vibrational_entropy_at_300_k_j_per_k_and_mole_of_atoms": 21.4, "zero_point_energy_mev_per_atom": 63.8}, "vibrations": {"method": "Our sums over the same harmonic r²SCAN+rVV10 modes and Allen–Feldman diffusivities of our DFT code, with the cells pooled. A participation ratio is 1 where all atoms share a mode's energy equally.", "known_error": "They weren't checked against measurements. In four cells of various glasses, VASP's wavenumbers agreed within about 5 cm⁻¹ (root mean square). So small a cell describes the lowest band poorly, and overstates a localised mode's participation ratio.", "columns": ["per cent of the modes", "their mean diffusivity in mm²/s", "per cent of the conductivity at 300 K", "their mean participation ratio at Γ", "per cent of the infrared intensity at Γ, by the Born charges of every cell"], "by_wavenumber_per_cm": {"0 to 50": [1.8, 0.908, 6.8, 0.2, 0.3], "50 to 100": [9.1, 0.465, 17.1, 0.27, 1.4], "100 to 150": [11.5, 0.41, 18.8, 0.32, 2.5], "150 to 200": [9.9, 0.387, 14.9, 0.38, 5.0], "200 to 250": [9.0, 0.299, 10.1, 0.39, 6.2], "250 to 300": [7.4, 0.224, 5.9, 0.37, 7.0], "300 to 350": [6.1, 0.19, 3.9, 0.28, 9.7], "350 to 400": [5.7, 0.206, 3.7, 0.22, 11.6], "400 to 450": [6.2, 0.219, 4.0, 0.25, 13.1], "450 to 500": [6.4, 0.243, 4.2, 0.25, 13.4], "500 to 550": [6.2, 0.245, 3.8, 0.26, 10.5], "550 to 600": [6.2, 0.227, 3.2, 0.24, 7.0], "600 to 650": [5.5, 0.182, 2.0, 0.19, 4.9], "650 to 700": [4.6, 0.152, 1.3, 0.15, 4.0], "700 to 750": [3.0, 0.079, 0.4, 0.08, 2.3], "750 to 800": [1.1, 0.021, 0.0, 0.03, 0.9], "800 to 850": [0.2, 0.005, 0.0, 0.02, 0.2]}}, "dielectric_response": {"method": "Perturbation theory in r²SCAN+rVV10 by our DFT code, on a shifted 2×2×2 mesh, with the ions' part from the harmonic modes at Γ. One soft mode can dominate that part in a cell, so these are medians over every cell.", "known_error": "These weren't themselves checked against measurements. In 356 oxide cells both constants were a median 2% above those of a method in VASP, whose static constant erred by about 25% against measured oxides. That one was 1.6 to 1.8 times too high for five of nine films with much La or Zr, and only 0.4 to 0.6 of the four highest measured constants, those of Nb₂O₅, SrTa₂O₆, LaLuO₃ and a bismuth borate.", "electronic_dielectric_constant": 4.35, "static_dielectric_constant": 16.5, "mean_born_charges_e": {"In": 3.32, "O": -2.1, "Sn": 4.01, "Zn": 2.19}}, "notes_on_the_results": {"remarks": ["1 of the 6 melts showed Bragg peaks at first, and ended amorphous only when cooled again, faster."]}, "run_times": ["r²SCAN+rVV10 relaxation, perturbation theory with a field and Allen–Feldman sums in our DFT code, 6 runs (99 atoms): 603 to 821 s each on 16 vCPUs (AMD EPYC)."]}